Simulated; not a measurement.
{"formula": "CdSc2S4", "space_group": "Fd-3m", "property": "Bader charges", "method": {"name": "r²SCAN, with Bader's analysis of the density", "program": "our DFT code", "known_error": "In our tests on over 100 crystals, our DFT code's and VASP's mean charges of an element differed by 0.01 e in the median, and by about 0.3 e at most, in perchlorates, where our DFT code's match a calculation with all the electrons."}, "notes": ["A Bader charge is not an oxidation state: in a salt it's usually smaller, and in an alloy it also counts how the atoms share the space.", "Our own script averages the atoms' charges, and gives any maximum of the density on a bond between two like atoms of a non-metal or metalloid to those atoms.", "The remaining notes are on the crystal's structure and ground state.", "The gap in r²SCAN is typically 20 to 30% too narrow, by our tests."], "values": {"mean_charges_e": {"Cd": 1.0, "Sc": 1.9, "S": -1.2}, "mean_basin_volumes_Å3": {"Cd": 20.4, "Sc": 10.1, "S": 28.9}}, "structure": {"origin_choice": 2, "cell": {"a": 10.774}, "sites": [["Cd", "8a", 0.125, 0.125, 0.125], ["Sc", "16d", 0.5, 0.5, 0.5], ["S", "32e", 0.2603, 0.2603, 0.2603]], "relaxed_in": "r²SCAN", "starting_structure": "a calculated one from the Materials Project"}, "ground_state": {"method": "r²SCAN", "program": "our DFT code", "energy_above_hull_meV_per_atom": 0, "magnetic_order": "none"}, "run_times": {"this_property": ["Our DFT code, r²SCAN single point with Bader charges (14 atoms, 5×5×5 k-mesh): 13 s on 4 vCPUs (AMD EPYC)."]}}